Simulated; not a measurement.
{"formula": "InSe", "space_group": "R3m", "property": "point defect", "of": {"defect": "In vacancy", "site": ["In", "3a", 0, 0, 0]}, "method": {"name": "r²SCAN+rVV10 supercell at one k-point, searched from several starting structures in PBEsol, corrected for its size, and set against HSE06's band edges, with the energies of the states that are stable or nearly so from a larger supercell of 128 atoms", "program": "VASP 6.6.1, with our DFT code for the band edges and the permittivity, and pydefect 0.10.1 for the correction", "known_error": "This sort of defect wasn't checked systematically, but donors' levels deeper than 0.1 eV were 0.4 eV from measured ones on average, and anion vacancies' 0.6 eV; formation energies were 0.5 eV off for Schottky and Frenkel pairs, nearly all in halides, and a like calculation of neutral oxygen vacancies was 0.8 eV off; those tests had no larger supercell."}, "notes": ["Two or more of the vacancy's holes can bond the anions around it in many ways, and the search began from few of those. In our tests on cations' vacancies a wider one lowered some states by over 1 eV, and changed the stable charges of 25 of 38, mostly by adding a positive one low in the gap. So at the charges that hold that many holes the energy may be too high, and a stable charge or a level may be missing or wrong."], "caution": "The crystal's structure or ground state is in some doubt; see the notes after the results.", "values": {"host_band_gap_eV": 1.15, "stable_charges": [0, -1], "further_charges_may_be_stable": true, "transition_levels": [{"charges": "0/-1", "above_valence_band_eV": 0.04, "below_conduction_band_eV": 1.11, "kind": "shallow acceptor"}], "formation_energy_with_fermi_level_at_valence_band_top_eV": {"0": 2.21, "-1": 2.25, "-2": 3.81, "-3": 5.16}, "formation_energy_with_fermi_level_in_mid_gap_eV": 1.68, "growth_for_these_energies": {"favours_the_defect": "most", "chemical_potentials_from_elements_at_0_K_eV": {"In": -0.58}, "in_equilibrium_with": ["solid In₂Se₃ from the Materials Project"]}, "opposite_growth": {"chemical_potentials_from_elements_at_0_K_eV": {"In": 0.0}, "in_equilibrium_with": ["elemental In"], "adds_to_formation_energy_eV": 0.58}}, "structure": {"cell": {"a": 4.019, "c": 25.252}, "sites": [["In", "3a", 0, 0, 0], ["In", "3a", 0, 0, 0.1103], ["Se", "3a", 0, 0, 0.2832], ["Se", "3a", 0, 0, 0.4938]], "relaxed_in": "r²SCAN+rVV10", "starting_structure": "a calculated one from the Materials Project"}, "ground_state": {"method": "r²SCAN+rVV10", "program": "our DFT code", "energy_above_hull_meV_per_atom": 0, "magnetic_order": "none"}, "notes_on_the_results": {"notes": ["Charges from +3 to −3 were calculated, in a supercell of 48 atoms whose images lie 11.9 Å apart. There, at one mean-value k-point, away from Γ, VASP relaxed 38 defect structures with PBEsol, and then, with r²SCAN+rVV10, the best at each charge that the defect held. A relaxation stops, often at its first step in the second functional, once it is predicted to gain under 4 meV more in the first or 8 meV in the second, and that gain is counted. One that runs out of steps may have up to 50 meV left. The size correction (after Kumagai and Oba) uses a static permittivity of 7.6 to 10.7 by axis. Each of two sites of In had its own search through the charges. The numbers here are for the site In1, on which the defect costs least in r²SCAN+rVV10, to within 0.1 eV, in mid-gap.", "Aligned by the mean electrostatic potential, HSE06's valence-band top lies 0.18 eV below r²SCAN+rVV10's, and its conduction-band bottom 0.18 eV above r²SCAN+rVV10's, whose gap is 0.79 eV with the supercell's settings. Unless it is said below, a deep level stays put while those edges move, so its depth changes by that edge's shift.", "With r²SCAN+rVV10, VASP also relaxed the states that are stable or nearly so in a larger supercell, of 128 atoms whose images lie 16.1 Å apart, and corrected them likewise. That changed their energies by +0.09 eV at −1 and +0.13 eV at −2. The results include those changes, while the structures and any other state's energy are the first cell's. Counting from the valence-band top, the first cell alone gave (0/−1) shallow, about 0.04 eV from the valence-band top by a hydrogen-like model.", "The level (0/−1) is shallow: no deeper state of its hole was found by a search that began in PBEsol, and a hydrogen-like model with a calculated band mass of 0.27 free-electron masses binds it by roughly 0.04 eV.", "At a charge of −1, one In atom nearby moves 1.4 Å, to lie between two empty sites, and then has 6 Se at 2.90 to 2.92 Å.", "At a charge of −3 it or the atoms near it can rearrange, but the best such structure that was found misses being stable by 0.61 eV where it comes nearest: one In atom nearby moves 1.1 Å, to lie between two empty sites, and then has 6 Se at 3.12 to 3.64 Å.", "The levels on the other site are only for information, and are from r²SCAN+rVV10's energies in the first supercell, counted from HSE06's valence-band top. On In2 it costs 0.01 eV more in mid-gap, and has (0/−1) shallow, about 0.04 eV from the valence-band top by a hydrogen-like model.", "The size correction reaches 2.3 eV in the first supercell, so the energy at a charge of −3 is less sure. Only the nearest neighbours are listed, so longer bonds may be left out. An element's sites are numbered in the order in which the structure lists them.", "The remaining notes are on the crystal's structure and ground state.", "At its size, the gap in r²SCAN+rVV10 is typically 20 to 40% too narrow, by our tests, and can be under half the real one."]}, "run_times": {"this_property": ["Our DFT code, r²SCAN single point, 2 runs (4 atoms): 4 s (100 k-points) and 9 s (392 k-points) on 4 vCPUs (AMD EPYC).", "Our DFT code, r²SCAN single point with band energies, 3 runs (4 atoms): from 7 s (196 k-points, bands at 4 k-points) to 11 s (242 k-points, bands at 150 k-points) on 4 vCPUs (AMD EPYC), summing to 26 s.", "Our DFT code, HSE06 single point (4 atoms, 196 k-points): 27 s on 16 vCPUs (AMD EPYC).", "Our DFT code, r²SCAN DFPT Γ-point phonons, permittivity and Born charges with their ground state (4 atoms, 242 k-points, further k-points of its own for the field's response): 24 s on 16 vCPUs (AMD EPYC).", "pydefect, finite-size charge corrections, 42 runs: 2 to 3 s each on 4 vCPUs, summing to 90 s.", "Its runs, timed or not, include those on the perfect crystal, and any on an element, but not those behind its hull of competing phases."]}}